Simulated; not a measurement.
{"formula": "Sc6RuIn2", "space_group": "P-62m", "property": "Bader charges", "method": {"name": "r²SCAN, with Bader's analysis of the density", "program": "our DFT code", "known_error": "In our tests on over 100 crystals, our DFT code's and VASP's mean charges of an element differed by 0.01 e in the median, and by about 0.3 e at most, in perchlorates, where our DFT code's match a calculation with all the electrons."}, "notes": ["A Bader charge is not an oxidation state: in a salt it's usually smaller, and in an alloy it also counts how the atoms share the space.", "Our own script averages the atoms' charges, and gives any maximum of the density on a bond between two like atoms of a non-metal or metalloid to those atoms.", "Electrons between the atoms, as in an electride, count as an atom's unless the density has a maximum there."], "caution": "The crystal's structure or ground state is in some doubt; see the notes after the results.", "values": {"mean_charges_e": {"Sc": 1.32, "Ru": -3.45, "In": -2.24}, "mean_basin_volumes_Å3": {"Sc": 14.1, "Ru": 38.4, "In": 40.1}}, "structure": {"cell": {"a": 8.111, "c": 3.57}, "sites": [["Sc", "3f", 0.3879, 0, 0], ["Sc", "3g", 0.7584, 0, 0.5], ["Ru", "1a", 0, 0, 0], ["In", "2d", "1/3", "2/3", 0.5]], "relaxed_in": "r²SCAN", "starting_structure": "a calculated one from the Alexandria database"}, "ground_state": {"method": "r²SCAN", "program": "our DFT code", "energy_above_hull_meV_per_atom": 41, "magnetic_order": "ferromagnetic"}, "notes_on_the_results": {"notes": ["The remaining notes are on the crystal's structure and ground state.", "DFT often gives a metal weak moments that the real one lacks, so this one's may not be real."]}, "run_times": {"this_property": ["Our DFT code, r²SCAN single point with Bader charges (9 atoms, 504 k-points, spin-polarised): 3.2 min on 4 vCPUs (AMD EPYC)."]}}